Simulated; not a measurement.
{"formula": "CsMnSn3O8", "space_group": "P1", "property": "band gap", "method": {"name": "HSE06, without phonons or spin–orbit coupling, but for the values that name the coupling", "program": "dft", "known_error": "In our tests on 44 magnetic insulators of 3d metals, HSE06 missed the measured gap, mostly an edge of absorption, by 0.7 eV on average, and was usually too wide."}, "notes": ["Whether the gap is direct is judged in the zone of the magnetic cell, which is twice as large as the crystal's primitive cell and folds its bands.", "Excitations within a partly filled d shell can absorb light far below this gap.", "That is with the moments along c, and is only an estimate, since a magnet's band edges may be other states in the two methods.", "The remaining notes are on the crystal's structure and ground state.", "r²SCAN+U can choose the wrong magnetic order, or give one to a crystal that really has none."], "values": {"band_gap_eV": 2.6, "gap_type": "indirect", "least_direct_gap_eV": 2.68, "band_gap_with_spin_orbit_eV": 2.6, "sizes_of_the_largest_moments_within_atomic_spheres_μB": {"Mn": 3.35}}, "structure": {"cell": {"a": 3.224, "b": 7.513, "c": 7.601, "alpha": 87.73, "beta": 79.75, "gamma": 78.7}, "sites": [["Cs", "1a", 0, 0, 0], ["Mn", "1a", 0.3583, 0.5158, 0.8158], ["Sn", "1a", 0.1796, 0.1986, 0.5174], ["Sn", "1a", 0.6724, 0.4942, 0.1719], ["Sn", "1a", 0.865, 0.8143, 0.4953], ["O", "1a", 0.0142, 0.3866, 0.7058], ["O", "1a", 0.0511, 0.6301, 0.2923], ["O", "1a", 0.2868, 0.3668, 0.0455], ["O", "1a", 0.3553, 0.9553, 0.368], ["O", "1a", 0.3581, 0.7059, 0.6268], ["O", "1a", 0.6581, 0.6469, 0.9456], ["O", "1a", 0.6927, 0.2992, 0.3695], ["O", "1a", 0.6929, 0.0574, 0.6403]], "relaxed_in": "r²SCAN+U (U = 1.7 eV on Mn)", "starting_structure": "a guess, made by putting other elements into another crystal's structure, and relaxing or resizing it with learned potentials"}, "ground_state": {"method": "r²SCAN+U", "program": "dft", "energy_above_hull_meV_per_atom": 0, "band_gap_eV": 1.54, "band_gap_with_spin_orbit_eV": 1.54, "magnetic_order": "antiferromagnetic"}, "notes_on_the_results": {"notes": ["Spin–orbit coupling doesn't change the gap in r²SCAN+U on this structure, and so is taken not to change HSE06's."]}, "run_times": {"this_property": ["HSE06 single point with band energies (26 atoms, 24 k-points, bands at 5 k-points, spin-polarised): 57 s on 16 vCPUs (AMD EPYC)."]}}